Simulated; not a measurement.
{"formula": "NH4FeMo2O8", "space_group": "Pnma", "property": "refractive index and optical absorption", "method": {"name": "r²SCAN+U by independent particles, moved to HSE06's gap, without excitons, local fields, phonons or spin–orbit coupling", "program": "dft", "known_error": "We have no test on magnets, and in our tests on 54 other crystals with direct gaps over 1.2 eV, it missed the refractive index measured below the gap by 3% on average."}, "notes": ["In a magnet one shift for all transitions is crude, and those within an ion's own shell, which colour many such crystals, are missing.", "The onsets share the error of HSE06's gap. In our tests on 44 magnetic insulators of 3d metals, HSE06 missed the measured gap, mostly an edge of absorption, by 0.7 eV on average, and was usually too wide.", "Coordinates of k are in the reciprocal axes of the conventional cell.", "The remaining notes are on the crystal's structure and ground state.", "In our tests on oxides, the gap in r²SCAN with a U missed measured ones by 0.5 eV on average, and was about as often too wide as too narrow.", "r²SCAN+U can choose the wrong magnetic order, or give one to a crystal that really has none."], "structure": {"cell": {"a": 14.794, "b": 5.671, "c": 8.77}, "sites": [["N", "4c", 0.1178, 0.25, 0.0388], ["H", "4c", 0.0717, 0.25, 0.1263], ["H", "4c", 0.1815, 0.25, 0.085], ["H", "8d", 0.109, 0.1027, 0.9727], ["Fe", "4c", 0.3835, 0.25, 0.1893], ["Mo", "4c", 0.2203, 0.25, 0.4993], ["Mo", "4c", 0.4659, 0.25, 0.7924], ["O", "4c", 0.1354, 0.25, 0.3673], ["O", "4c", 0.3244, 0.25, 0.3926], ["O", "4c", 0.3648, 0.25, 0.6961], ["O", "4c", 0.4486, 0.25, 0.9913], ["O", "8d", 0.0306, 0.501, 0.7694], ["O", "8d", 0.204, 0.5111, 0.6103]], "relaxed_in": "r²SCAN+U (U = 2.5 eV on Fe and 2.7 eV on Mo)", "starting_structure": "a measured one from the Crystallography Open Database"}, "values": {"refractive_index_at_long_wavelengths": 2.0, "electronic_permittivity": 4.0, "refractive_index_at_589_nm": 2.06, "refractive_index_at_589_nm_by_polarisation": {"along a": 2.07, "along b": 2.05, "along c": 2.07}, "birefringence_at_long_wavelengths": 0.027, "birefringence_at_589_nm": 0.026, "abbe_number": 21, "onset_of_direct_absorption_at_1_per_μm_eV": 3.94, "onset_above_band_gap_eV": 0.11, "onset_of_direct_absorption_at_10_per_μm_eV": 4.23, "direct_absorption_at_589_nm_per_μm": 0, "efficiency_of_an_ideal_solar_cell_0.5_μm_thick_by_direct_absorption_percent": 0.1}, "ground_state": {"method": "r²SCAN+U", "program": "dft", "energy_above_hull_meV_per_atom": 44, "magnetic_order": "antiferromagnetic"}, "notes_on_the_results": {"notes": ["Every transition is moved up by 0.98 eV, which makes the least direct gap 3.83 eV, as in HSE06. That is also its band gap.", "The transition across r²SCAN+U's least direct gap, at a point near k = (0, 0.3, 0), is forbidden or nearly so: its Kane energy 2|p|²/m is under 0.01 eV. The first transition at that point whose mean Kane energy is 1 eV or more lies 1.94 eV higher.", "The polarisations' onsets lie close together: their spread, from where one reaches 1 per μm to where all do, is 0.02 eV.", "Up to 11 eV, the mean ε₂, smoothed by 0.1 eV, has peaks of 3.1 at 4.9 eV, 5.7 at 6.1 eV and 4.7 at 8.5 eV."]}, "run_times": {"this_property": ["HSE06 single point with band energies (64 atoms, 18 k-points, bands at 8 k-points, spin-polarised): 9.1 min on 32 vCPUs (Intel Xeon).", "r²SCAN+U single point with independent-particle optics (64 atoms, 60 k-points, 30-point k-mesh for the optics, 430 bands, k·p interpolation between the k-points, spin-polarised): 9.4 min on 16 vCPUs (Intel Xeon).", "r²SCAN+U single point with independent-particle optics (64 atoms, 60 k-points, 1 k-point for the optics, 153 empty bands, spin-polarised): 7.7 min on 16 vCPUs (Intel Xeon).", "Together these used 9.4 vCPU-hours."]}}